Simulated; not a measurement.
{"formula": "MgZnMn4S8", "space_group": "I-4m2", "property": "lattice thermal conductivity", "of": {"temperature_K": 300}, "method": {"name": "the phonons' Boltzmann equation by relaxation times, with three-phonon and isotope scattering but none by electrons or spins, and wave-like tunnelling between branches, on forces from r²SCAN", "program": "The DFT code and phono3py 4.13, with our own scripts for the force constants", "known_error": "In our tests near 300 K, some in PBEsol, crystals that were too anharmonic for this method or had imaginary modes came out at 0.3 to 4 times the measured value."}, "notes": ["Mg and Zn are ordered here on sites with like surroundings, over which a real sample may mix them at random. The conductivity is the ordered model's. Scattering by disorder is left out, so the disordered alloy's may be several times lower, above all where it mixes unlike masses.", "The forces are those of the antiferromagnetic state that was calculated, at 0 K. Heat that the spins carry is left out, and so is their scattering of phonons. That scattering would lower the lattice's part, above all where the spins are disordered. In r²SCAN the crystal has no gap, or one of under 0.1 eV. Heat that electrons carry, which is most of a good metal's, is left out, and so is their scattering of phonons. In our test, InAs, InSb and black phosphorus, whose calculated gaps are under 0.1 eV, came within 13% of their measured conductivities. Cu, TiC and θ-TaN came within 15% of the lattice's part in published calculations that have that scattering, but W was 4 times as high. Al was about 2 to 3.5 times as high as published even without it. TiN, HfN, TaC and NbC, which were checked for their high values, were 4 to 9 times as high as published lattice parts.", "An element's sites are numbered in the order in which the structure lists them.", "The supercells' electrons are smeared by 0.2 eV, which weakens any anomaly that comes from the Fermi surface.", "Wavevectors q are in the reciprocal axes of the conventional cell.", "The remaining notes are on the crystal's structure and ground state.", "Without a U, r²SCAN can turn an insulating sulfide or selenide with moments into a metal, as r²SCAN did GaV₄S₈ in our tests, though most such metals had no gap in HSE06 either.", "r²SCAN can give a metal moments that are too large, or that the real one lacks, and can choose the wrong order."], "caution": "Some of these results are doubtful; see the notes after them.", "structure": {"cell": {"a": 7.39, "c": 9.632}, "sites": [["Mg", "2a", 0, 0, 0], ["Zn", "2c", 0, 0.5, 0.25], ["Mn", "8i", 0.2504, 0, 0.3752], ["S", "8i", 0.2302, 0, 0.6204], ["S", "8i", 0.2759, 0, 0.1325]], "relaxed_in": "r²SCAN", "starting_structure": "a calculated one from the Materials Project"}, "values": {"conductivity_W_per_m_K": null}, "ground_state": {"method": "r²SCAN", "program": "dft", "energy_above_hull_meV_per_atom": 54, "magnetic_order": "antiferromagnetic", "kind_of_order_is_decided_in_this_method": false}, "notes_on_the_results": {"notes": ["The conductivity isn't settled, since the fitted force constants give imaginary phonons, among them one of 24i cm⁻¹ at q = (2/5, 0, 0) (in the Brillouin zone of I-4m2), moving the atoms mostly perpendicular to c, with 47% of its kinetic energy on S (24% on S2 and 22% on S1), 38% on Mn and 11% on Zn, so the crystal may be unstable at 0 K in this method, though the error from the fit or the k-points can be as large in a soft mode.", "With the imaginary modes simply left out, phono3py gives 3.1 W/(m K) at 300 K, as a mean over directions, with principal values from 2.5 to 4.4. That is by relaxation times and tunnelling, and without four-phonon scattering. It may be far off, and counts as no value. In our test in DFT, five real crystals with modes of up to 110i cm⁻¹ came out at 0.3 to 1.9 times their measured conductivities.", "Its harmonic spectrum, by frozen waves, leaves it unsettled whether any mode is imaginary. The lowest came out at 38i cm⁻¹ at q = (1/2, 0, 0).", "The remaining notes are on the crystal's structure and ground state.", "The crystal's relaxation began in space group F-43m with 14 atoms in the primitive cell, and didn't keep that symmetry.", "Another structure of this formula, one from the Materials Project in space group I-4m2 too but with its atoms arranged differently, lies 11 meV per atom below the crystal.", "The magnetic order is undecided, since the lowest states are too close to rank with confidence.", "Against the structure on which the magnetic orders were first compared, the lowest one's relaxation strains the crystal by up to 5.8% and shifts atoms by up to 0.05 Å."]}, "run_times": {"this_property": ["Drawing of randomly displaced supercells: 1 s on 4 vCPUs (Intel Xeon).", "r²SCAN single point, 104 runs (spin-polarised): from 25 s (42 atoms, 24 k-points) to 3.2 min (70 atoms, 16 k-points) on 16 vCPUs, summing to 1.9 h.", "phono3py, harmonic phonons, after a fit of force constants to given forces (14 atoms, 490 q-points): 54 s on 16 vCPUs (AMD EPYC).", "phono3py, phonon Boltzmann transport by relaxation times with three-phonon scattering, after a fit of force constants to given forces (14 atoms, 490 q-points): 1.9 min on 16 vCPUs (AMD EPYC).", "Together these used 30 vCPU-hours."]}}